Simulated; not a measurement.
{"formula": "C13H13NOS", "space_group": "P2_1", "property": "effective masses", "method": {"name": "r²SCAN+rVV10 without spin–orbit coupling or phonons, as the bare bands' conductivity masses, averaged over each edge's carriers at 300 K", "program": "The DFT code and BoltzTraP2 26.3.1"}, "notes": ["A carrier's mass is the harmonic mean over directions.", "The distance to the next band is the least at one k-point, among the states within 0.1 eV of the edge.", "Coordinates of k are in the reciprocal axes of the conventional cell.", "The remaining notes are on the crystal's structure and ground state.", "In a crystal of molecules, the gap in r²SCAN+rVV10 was typically 35 to 45% narrower than by G₀W₀ in our tests."], "values": {"electron_mass_mₑ": 14, "electron_masses_by_direction_mₑ": {"along b": 8.7, "at 2° from c": 16, "at 2° from the normal to the bc plane": 28}, "electron_density_of_states_mass_mₑ": 13, "effective_density_of_conduction_states_at_300_K_per_cm3": 1.2e+21, "conduction_bottom_at": "zone-boundary point k = (0.5, 0, −0.5)", "distance_to_the_next_conduction_band_eV": 0.0, "hole_mass_mₑ": 3.6, "hole_masses_by_direction_mₑ": {"along b": 2.2, "at 11° from [101]": 4.2, "at 24° from a": 6.9}, "hole_density_of_states_mass_mₑ": 3.3, "effective_density_of_valence_states_at_300_K_per_cm3": 1.5e+20, "valence_top_at": "zone-boundary point k = (0.5, 0, 0)", "distance_to_the_next_valence_band_eV": 0.06}, "structure": {"cell": {"a": 6.033, "b": 12.124, "c": 7.827, "beta": 94.67}, "sites": [["C", "2a", 0.0315, 0, 0.0257], ["C", "2a", 0.0628, 0.5665, 0.3136], ["C", "2a", 0.0684, 0.9628, 0.21], ["C", "2a", 0.0829, 0.709, 0.7318], ["C", "2a", 0.086, 0.8368, 0.2277], ["C", "2a", 0.1453, 0.0865, 0.7699], ["C", "2a", 0.1479, 0.2036, 0.3335], ["C", "2a", 0.1773, 0.4796, 0.059], ["C", "2a", 0.1927, 0.0537, 0.9394], ["C", "2a", 0.2079, 0.7996, 0.7181], ["C", "2a", 0.2245, 0.5127, 0.2276], ["C", "2a", 0.2948, 0.1192, 0.3468], ["C", "2a", 0.4483, 0.9389, 0.3232], ["H", "2a", 0.0068, 0.7953, 0.1156], ["H", "2a", 0.0127, 0.8081, 0.3426], ["H", "2a", 0.0743, 0.4872, 0.722], ["H", "2a", 0.1005, 0.5927, 0.4449], ["H", "2a", 0.1395, 0.8742, 0.6581], ["H", "2a", 0.1609, 0.6376, 0.7945], ["H", "2a", 0.2169, 0.281, 0.3842], ["H", "2a", 0.2711, 0.1287, 0.7031], ["H", "2a", 0.3033, 0.4372, -0.0081], ["H", "2a", 0.3548, 0.0712, 0.004], ["H", "2a", 0.3864, 0.4963, 0.2931], ["H", "2a", 0.3805, 0.8013, 0.7688], ["H", "2a", 0.4621, 0.1349, 0.4029], ["O", "2a", 0.3681, 0.4652, 0.6139], ["N", "2a", 0.268, 0.0091, 0.2999], ["S", "2a", 0.3797, 0.8047, 0.2481]], "relaxed_in": "r²SCAN+rVV10", "starting_structure": "a measured one from the Crystallography Open Database"}, "ground_state": {"method": "r²SCAN+rVV10", "program": "dft", "energy_above_hull_meV_per_atom": 200, "magnetic_order": "none"}, "notes_on_the_results": {"notes": ["The remaining notes are on the crystal's structure and ground state.", "Its volume ends 8% smaller than in the measured structure from which it began. The calculation leaves out thermal and zero-point expansion."], "on_the_method": {"known_error": "We have no test on crystals of molecules or on bands as narrow as its electrons' and holes', whose masses depend strongly on the functional, and whose real carriers often hop as small polarons."}}, "run_times": {"this_property": ["r²SCAN+rVV10 single point with band energies, 6 runs (58 atoms, 16 k-points): from 29 s (bands at 38 k-points) to 3.6 min (bands at 320 k-points) on 16 vCPUs (Intel Xeon), summing to 12 min.", "BoltzTraP2, band interpolation and Boltzmann transport (58 atoms, 5 bands, 542 irreducible k-points): 12 s on 4 vCPUs (Intel Xeon).", "Together these used 3.3 vCPU-hours."]}}